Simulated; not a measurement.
{"formula": "Sc2Zn5Sn", "space_group": "Cmcm", "property": "orbital make-up of the electronic states", "method": {"name": "r²SCAN, with Löwdin's projections of the states", "program": "our DFT code", "known_error": "In our tests on 61 crystals, our DFT code and VASP agreed within 0.05 eV on a centre and 1 point on a share nine times in ten, but another choice of orbitals often changes a share by 10 to 60% of itself, and typically moves a centre by 0.1 eV, or by 0.3 for an early metal's d and 0.7 for a metal's p."}, "notes": ["Our DFT code projects the states on free atoms' orbitals, made orthogonal by Löwdin's method, and our own script averages over energy, so counts and shares are approximate.", "A shell's centre is the mean energy of the middle 80% of its filled states, over all its element's atoms, and its marks are the means around their 10% and 90% points. Its count includes its share of the bonds, so a formally empty shell has one too.", "In our tests against measurement (in arXiv:1505.05245 and arXiv:2007.11150), r²SCAN put the d states of Zn and Cd 1.6 to 3.2 eV too high.", "Energies are from the Fermi level, and states are counted down to −17 eV. A shell may have gaps between its marks, so its centre is a mean and needn't be a level. Weight in a distant band can pull a mark far out, and the centre too.", "Densities of states are of both spins, and are converged to about 5%, except beside narrow peaks and in dips. Those at the Fermi level are averaged over about 0.1 eV, so beside a steep edge they take in its tail.", "The rest of the states lies in shells that aren't named, such as most elements' outer s, or in no orbital, as between the atoms. Most metals' empty p shells aren't projected on, so their neighbours' counts and shares take in part of that weight.", "The d shell of Sc is wide enough to take in part of the neighbours' states, so its weight in the filled states and at the Fermi level can be too high.", "These states are calculated without spin–orbit coupling, which would split Sn 5p."], "structure": {"cell": {"a": 4.116, "b": 15.678, "c": 8.812}, "sites": [["Sc", "4a", 0, 0, 0], ["Sc", "4c", 0, 0.1965, 0.25], ["Zn", "4c", 0, 0.3813, 0.25], ["Zn", "8f", 0, 0.1922, 0.6064], ["Zn", "8f", 0, 0.3486, 0.5242], ["Sn", "4c", 0, 0.545, 0.25]], "relaxed_in": "r²SCAN", "starting_structure": "a calculated one from the Alexandria database"}, "values": {"filled_shells": {"Sc 3d": {"electrons_per_atom": 2.1, "centre_eV": -1.62, "lower_mark_eV": -5.6, "upper_mark_eV": -0.2}, "Zn 3d": {"electrons_per_atom": 10.0, "centre_eV": -7.55, "lower_mark_eV": -8.2, "upper_mark_eV": -6.9}, "Sn 5s": {"electrons_per_atom": 1.5, "centre_eV": -7.93, "lower_mark_eV": -9.5, "upper_mark_eV": -3.8}, "Sn 5p": {"electrons_per_atom": 3.8, "centre_eV": -2.75, "lower_mark_eV": -5.9, "upper_mark_eV": -0.8}}, "states_at_the_fermi_level_per_eV_per_atom": 0.35, "mean_states_per_eV_per_atom_in_ranges_from_the_fermi_level": {"−1.5 to 0 eV": 0.49, "−0.3 to 0 eV": 0.38, "0 to 0.3 eV": 0.32, "0 to 1.5 eV": 0.42}, "shares_at_the_fermi_level_percent": {"Sc 3d": 60, "Sn 5p": 4, "Zn 3d": 1, "the rest": 34}, "states_at_the_fermi_level_per_eV_per_atom_of_its_element": {"Sc 3d": 0.85, "Zn 3d": 0.008, "Sn 5s": 0.005, "Sn 5p": 0.12}}, "ground_state": {"method": "r²SCAN", "program": "our DFT code", "energy_above_hull_meV_per_atom": 12, "magnetic_order": "none"}, "notes_on_the_results": {"notes": ["Within 1.5 eV of the Fermi level the density of states, per eV and atom and averaged over about 0.1 eV, is highest (0.74) at the upper end of that range. Within 1.5 eV of the Fermi level it is lowest (0.25) at +0.60 eV."]}, "run_times": {"this_property": ["Our DFT code, r²SCAN single point with density of states (16 atoms, 324 k-points, 2,312-point k-mesh for the density of states): 76 s on 16 vCPUs (AMD EPYC)."]}}